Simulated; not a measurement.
{"formula": "LiSr2CuN2", "space_group": "P4_2/mnm", "property": "relaxed structure and formation energy", "method": {"name": "r²SCAN", "program": "dft", "known_error": "On compounds other than oxides and halides in our tests, it missed measured formation enthalpies by 0.06 eV per atom and volumes by 1.6% on average. Its competing phases and elements may have used any of our builds. Put on one zero, their energies agreed within 0.13 meV per atom in nine of ten, but about one magnetic run in fifty ended in another state."}, "notes": ["A learned potential took the relaxation's first steps, and DFT finished it. No distortion of lower symmetry was looked for, except any that an order of spins or orbitals brings, so the crystal may be unstable against one.", "The hull is built from a list of measured and predicted phases of these elements, in the same method. Most of those were relaxed by a learned potential and then loosely by DFT, which in a few left the potential's cell as it was.", "In our tests the cohesive energies of 22 transition metals missed by 0.4 eV per atom on average, and a compound carries its elements' errors in proportion.", "The formation energy is relative to bcc Li, fcc Sr (ferromagnetic in r²SCAN, unlike the real metal; the moments lower that metal by about 8 meV per Sr atom), fcc Cu and N₂ molecules.", "Our list of phases has no other structure of this formula, so none was compared."], "caution": "Some of these results are doubtful; see the notes after them.", "structure": {"cell": {"a": 5.406, "c": 7.245}, "sites": [["Li", "2a", 0, 0, 0], ["Sr", "4d", 0, 0.5, 0.25], ["Cu", "2b", 0, 0, 0.5], ["N", "4f", 0.2551, 0.2551, 0]], "relaxed_in": "r²SCAN", "before_relaxation": {"source": "a calculated one, made by putting other elements into a structure from the Materials Project or the Crystallography Open Database and relaxing it with the learned potential PET-OMat", "space_group": "P4_2/mnm", "cell": {"a": 5.459, "c": 7.254}, "sites": [["Li", "2a", 0, 0, 0], ["Sr", "4d", 0, 0.5, 0.25], ["Cu", "2b", 0, 0, 0.5], ["N", "4f", 0.2547, 0.2547, 0]]}}, "values": {"formation_energy_eV_per_atom": -0.614, "energy_above_hull_meV_per_atom": 0, "cohesive_energy_eV_per_atom": 3.72, "band_gap_eV": 0.54, "gap_is_direct": true, "least_direct_gap_eV": 0.54, "density_g_per_cm3": 4.29, "volume_Å3_per_atom": 17.64, "magnetic_order": "none", "dimensions_of_bonding": 3, "is_polar": false, "nearest_neighbours_Å": {"Cu–N": 1.87, "Li–N": 1.95, "Sr–N": 2.63}, "neighbours": {"Li": "2 N at 1.95 Å (180° apart)", "Sr": "4 N at 2.63 Å [SrN₄ tetrahedron, angles 93 to 118°]", "Cu": "2 N at 1.87 Å (180° apart)", "N": "1 Cu at 1.87 Å, 1 Li at 1.95 Å and 4 Sr at 2.63 Å [NCuLiSr₄ octahedron, angles 87 to 93°]"}, "shortest_distances_of_other_pairs_Å": {"Li–Sr": 3.25, "Sr–Cu": 3.25, "Li–Cu": 3.62, "Sr–Sr": 3.62}, "lowest_mixture_of_other_formulas": [{"formula": "Sr6Cu3N5", "space_group": "P4_2mc", "share_of_atoms": 0.583, "formation_energy_eV_per_atom": -0.617, "structure_is_from": "the Materials Project"}, {"formula": "Li4SrN2", "space_group": "I4_1/amd", "share_of_atoms": 0.292, "formation_energy_eV_per_atom": -0.531, "structure_is_from": "the Materials Project"}, {"formula": "SrCuN", "space_group": "Pnma", "share_of_atoms": 0.125, "formation_energy_eV_per_atom": -0.55, "structure_is_from": "the Materials Project"}], "energy_above_that_mixture_meV_per_atom": -30}, "notes_on_the_results": {"notes": ["With a gap as narrow as this crystal's, r²SCAN can put the wrong valley lowest, as it does in Ge.", "Through its 4 N, Sr shares edges with 2 Sr, and corners with 8 Sr (Sr–N–Sr 93 to 178°). That count leaves out Li and Cu.", "The relaxed crystal is itself among the listed phases, one built by analogy with a form of LiCa₂CuN₂.", "No moments survive from a start with parallel spins.", "The band gap is direct, at Γ.", "At its size, the gap in r²SCAN is typically 20 to 40% too narrow, by our tests, and can be under half the real one."]}, "run_times": {"relaxation_and_ground_state": ["The learned potential PET-MAD, first guess at the structure, which DFT may not use (12 atoms): 13 s on 4 vCPUs (AMD EPYC).", "r²SCAN single point, 3 runs (12 atoms): from 10 s (245 k-points) to 17 s (256 k-points) on 4 vCPUs (Intel Xeon), summing to 39 s.", "r²SCAN relaxation (12 atoms, 96 k-points, 4 steps): 16 s on 4 vCPUs (Intel Xeon).", "r²SCAN single point with band energies, 2 runs (12 atoms, 96 k-points): 7 s (bands at 3 k-points) and 19 s (bands at 78 k-points) on 4 vCPUs (Intel Xeon).", "Together these used 6.3 vCPU-minutes."]}}